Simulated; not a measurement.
{"formula": "Sc2NiIn", "space_group": "P4/mmm", "property": "orbital make-up of the electronic states", "method": {"name": "r²SCAN, with Löwdin's projections of the states", "program": "our DFT code", "known_error": "In our tests on 61 crystals, our DFT code and VASP agreed within 0.05 eV on a centre and 1 point on a share nine times in ten, but another choice of orbitals often changes a share by 10 to 60% of itself, and typically moves a centre by 0.1 eV, or by 0.3 for an early metal's d and 0.7 for a metal's p."}, "notes": ["Our DFT code projects the states on free atoms' orbitals, made orthogonal by Löwdin's method, and our own script averages over energy, so counts and shares are approximate.", "A shell's centre is the mean energy of the middle 80% of its filled states, over all its element's atoms, and its marks are the means around their 10% and 90% points. Its count includes its share of the bonds, so a formally empty shell has one too.", "Energies are from the Fermi level, and states are counted down to −12 eV, or −17 for Sc 3d, In 5s and In 5p. A shell may have gaps between its marks, so its centre is a mean and needn't be a level. Weight in a distant band can pull a mark far out, and the centre too.", "Densities of states are of both spins, and are converged to about 5%, except beside narrow peaks and in dips. Those at the Fermi level are averaged over about 0.1 eV, so beside a steep edge they take in its tail.", "The rest of the states lies in shells that aren't named, such as most elements' outer s, or in no orbital, as between the atoms. Most metals' empty p shells aren't projected on, so their neighbours' counts and shares take in part of that weight.", "The d shell of Sc is wide enough to take in part of the neighbours' states, so its weight in the filled states and at the Fermi level can be too high.", "These states are calculated without spin–orbit coupling, which would split In 5p."], "structure": {"cell": {"a": 3.225, "c": 7.303}, "sites": [["Sc", "2g", 0, 0, 0.2072], ["Ni", "1c", 0.5, 0.5, 0], ["In", "1d", 0.5, 0.5, 0.5]], "relaxed_in": "r²SCAN", "starting_structure": "a calculated one from the Alexandria database"}, "values": {"filled_shells": {"Sc 3d": {"electrons_per_atom": 1.9, "centre_eV": -2.02, "lower_mark_eV": -4.2, "upper_mark_eV": -0.4}, "Ni 3d": {"electrons_per_atom": 8.9, "centre_eV": -2.1, "lower_mark_eV": -2.8, "upper_mark_eV": -1.1}, "In 5s": {"electrons_per_atom": 1.2, "centre_eV": -5.98, "lower_mark_eV": -8.2, "upper_mark_eV": -2.7}, "In 5p": {"electrons_per_atom": 2.5, "centre_eV": -2.63, "lower_mark_eV": -6.3, "upper_mark_eV": -0.7}}, "states_at_the_fermi_level_per_eV_per_atom": 0.52, "mean_states_per_eV_per_atom_in_ranges_from_the_fermi_level": {"−1.5 to 0 eV": 0.62, "−0.3 to 0 eV": 0.51, "0 to 0.3 eV": 0.61, "0 to 1.5 eV": 1.02}, "shares_at_the_fermi_level_percent": {"Sc 3d": 52, "Ni 3d": 22, "In 5p": 13, "In 5s": 1, "the rest": 12}, "states_at_the_fermi_level_per_eV_per_atom_of_its_element": {"Sc 3d": 0.54, "Ni 3d": 0.45, "In 5s": 0.028, "In 5p": 0.28}}, "ground_state": {"method": "r²SCAN", "program": "our DFT code", "energy_above_hull_meV_per_atom": 29, "magnetic_order": "none"}, "notes_on_the_results": {"notes": ["Within 1.5 eV of the Fermi level the density of states, per eV and atom and averaged over about 0.1 eV, is highest (1.71) at the upper end of that range. Within 1.5 eV of the Fermi level it is lowest (0.50) at −0.15 eV."]}, "run_times": {"this_property": ["Our DFT code, r²SCAN single point with density of states (4 atoms, 605 k-points, 3,600-point k-mesh for the density of states): 23 s on 4 vCPUs (AMD EPYC)."]}}